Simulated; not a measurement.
{"formula": "BaTiSi3O9", "space_group": "P-6c2", "property": "the elastic constants, and the bulk, shear and Young's moduli", "method": {"name": "small strains, starting from the crystal as relaxed in LAK", "program": "VASP 6.6.1", "run_in": "LAK", "as_run": ["VASP strained the relaxed crystal, in LAK."], "in_general": "The cell is strained slightly along each independent direction, its atoms are relaxed, and the elastic constants are read from the stresses, in the ground state's own method and magnetic order. The moduli are Hill's means for a dense polycrystal at 0 K. They say how a perfect crystal gives at first, and nothing of when it yields or breaks. Our DFT code, VASP or ABINIT gives the forces and stresses, and our own scripts fit the constants to them. Outside our DFT code they also relax the atoms, and they correct VASP's stress for its cutoff."}, "notes": ["VASP strained the relaxed crystal, in LAK."], "structure": {"cell": {"a": 6.678, "c": 9.805}, "sites": [["Ba", "2a", 0, 0, 0], ["Ti", "2c", "1/3", "2/3", 0], ["Si", "6k", 0.4488, 0.0455, 0.25], ["O", "6k", 0.4133, 0.2725, 0.25], ["O", "12l", 0.0957, 0.4214, 0.1135]], "relaxed_in": "LAK", "starting_structure": "a measured one from the Crystallography Open Database"}, "values": {"bulk_modulus_in_GPa": 123, "shear_modulus_in_GPa": 64, "Young's_modulus_in_GPa": 163}, "notes_on_the_results": {"notes": ["Elastic constants in GPa (atoms relaxed under strains of about 1%, x along a and y in the plane of a and b): C₁₁ = 201, C₁₂ = 71.7, C₁₃ = 85.6, C₃₃ = 226, C₄₄ = 62.6.", "A polycrystal, by Hill's mean: bulk modulus 123 GPa, shear modulus 63.6 GPa, Young's modulus 163 GPa, Poisson's ratio 0.28."]}, "run_times": {"this_calculation": ["The learned potential PET-OMat, finite-difference Hessian to precondition DFT's relaxation, 5 runs (28 atoms): 14 to 21 s each on 4 vCPUs (AMD EPYC), summing to 85 s.", "VASP, LAK relaxation in a fixed cell for the elastic constants, 5 runs (28 atoms, 75 k-points): from 6.7 min (2 steps) to 37 min (6 steps) on 16 vCPUs, summing to 73 min.", "Together these used 20 vCPU-hours."]}}